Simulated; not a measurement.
{"formula": "Ni2InTaO6", "space_group": "R3", "property": "magnetic ground state among collinear orders", "method": {"name": "r²SCAN+U (U = 2.4 eV on Ni)", "program": "dft", "known_error": "On oxides and halides with a U in our tests, it told rightly whether a magnet has a net moment or is an antiferromagnet in 158 of 184, missed measured ordered moments by 0.3 μB on average, and gave an order to 10 of 11 that really have none. Its competing phases and elements may have used any of our builds. Put on one zero, their energies agreed within 0.13 meV per atom in nine of ten, but about one magnetic run in fifty ended in another state."}, "notes": ["The moments are spins alone, and a site's is that within a sphere whose radius is about 0.4 of its atom's shortest bond.", "A label such as Ni1 counts that element's sites, in the structure's order.", "The values with spin–orbit coupling rest on a further run, with no atom moved and the spins started along c. All the others leave it out.", "In our tests on oxides of divalent Mn or Ni, the gap in r²SCAN with a U was mostly too narrow, by up to 1.8 eV."], "caution": "Some of these results are doubtful; see the notes after them.", "values": {"magnetic_order": "ferrimagnetic", "kind_of_order_is_decided_in_this_method": true, "net_moment_μB_per_formula_unit": 0.0, "site_moments_μB": {"Ni1": 1.68, "Ni2": -1.67}, "with_spin_orbit": {"sizes_of_spin_moments_μB": {"Ni": 1.68}}, "without_it_on_the_same_k_points": {"sizes_of_spin_moments_μB": {"Ni": 1.68}}, "list_of_orders": [{"order": "the ground state's order (spins opposed in all of the Ni1–Ni2 pairs at 3.81 Å and all at 3.84 Å)", "energy_meV_per_magnetic_atom": -16.0}, {"order": "spins opposed in all of the Ni1–Ni2 pairs at 3.81 Å and none at 3.84 Å", "energy_meV_per_magnetic_atom": -14.1}, {"order": "spins opposed in 2/3 of the Ni1–Ni2 pairs at 3.81 Å and 2/3 at 3.84 Å", "energy_meV_per_magnetic_atom": -11.3}, {"order": "spins opposed in 2/3 of the Ni1–Ni2 pairs at 3.81 Å and 1/3 at 3.84 Å", "energy_meV_per_magnetic_atom": -9.9}, {"order": "parallel spins", "energy_meV_per_magnetic_atom": 0}]}, "structure": {"cell": {"a": 5.21, "c": 14.154}, "sites": [["Ni", "3a", 0, 0, 0], ["Ni", "3a", 0, 0, 0.4992], ["In", "3a", 0, 0, 0.7072], ["Ta", "3a", 0, 0, 0.2025], ["O", "9b", 0.0112, 0.7142, 0.1029], ["O", "9b", 0.0229, 0.3419, 0.2645]], "relaxed_in": "r²SCAN+U (U = 2.4 eV on Ni)", "starting_structure": "a calculated one from the Alexandria database"}, "ground_state": {"method": "r²SCAN+U", "program": "dft", "energy_above_hull_meV_per_atom": 41}, "notes_on_the_results": {"notes": ["By their coarse meshes of k-points, the list's energies can be several meV off.", "Its opposed Ni moments are equal, as in an antiferromagnet, and it counts as ferrimagnetic only because no symmetry relates their sites. Spins are opposed in all of the Ni1–Ni2 pairs at 3.82 Å and in none of the Ni1–Ni1 pairs at 5.21 Å.", "This is the lowest state found from nine collinear starts. The list's distances and energies, per Ni, are from rougher runs with fewer k-points, on the structure relaxed from parallel spins. With the two compared states relaxed and with the full k-points, this state lies 17.1 meV per Ni below parallel spins. The list leaves out further states, from −6.6 up."]}}